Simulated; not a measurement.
{"formula": "Mg3Ag2Bi", "space_group": "P4/mmm", "property": "plasma frequency and Fermi velocity", "method": {"name": "r²SCAN", "program": "The DFT code and BoltzTraP2 26.3.1", "known_error": "In our tests on 28 metals, its plasma frequencies missed the measured ones by 13% in the median and were mostly too high, most of all in the magnets Fe and FeSn, at 1.7 and 2.6 times the measured."}, "notes": ["BoltzTraP2 interpolated the bands from 1020 irreducible k-points. The sums over the Fermi surface are at 300 K, without spin–orbit coupling. The plasma frequency is Drude's, unscreened. All electrons are taken to have one mean free path λ, which isn't calculated. Correlations that make electrons heavier are left out."], "values": {"plasma_frequency_eV": 6.61, "rms_fermi_velocity_1e5_m_per_s": 11.3, "resistivity_times_mean_free_path_1e-16_ohm_m2": 13.3, "lowest_plasma_frequency_eV": 5.56, "highest_plasma_frequency_eV": 7.07, "resistivity_times_mean_free_path_along_best_axis_1e-16_ohm_m2": 12.1, "resistivity_times_mean_free_path_along_worst_axis_1e-16_ohm_m2": 16.6}, "structure": {"cell": {"a": 3.358, "c": 11.162}, "sites": [["Mg", "1a", 0, 0, 0], ["Mg", "2g", 0, 0, 0.2882], ["Ag", "2h", 0.5, 0.5, 0.1421], ["Bi", "1d", 0.5, 0.5, 0.5]], "relaxed_in": "r²SCAN", "starting_structure": "a calculated one from the Alexandria database"}, "ground_state": {"method": "r²SCAN", "program": "dft", "energy_above_hull_meV_per_atom": 98, "magnetic_order": "none"}, "notes_on_the_results": {"notes": ["The plasma frequency is 7.07 eV in the ab plane and 5.56 along c, with a root mean square of 6.61. On their own k-mesh, these sums have 0.27 states per eV and atom at the Fermi level.", "The resistivity times λ is 12.1 × 10⁻¹⁶ Ω m² in the ab plane and 16.6 along c, with a harmonic mean of 13.3."]}, "run_times": {"this_property": ["r²SCAN single point with band energies, 2 runs (6 atoms, 392 k-points): 16 s (bands at 72 k-points) and 29 s (bands at 164 k-points) on 4 vCPUs (Intel Xeon).", "r²SCAN single point with band energies, 5 runs (6 atoms, 392 k-points): from 11 s (bands at 320 k-points) to 24 s (bands at 1,020 k-points) on 16 vCPUs (Intel Xeon), summing to 77 s.", "BoltzTraP2, band interpolation and Boltzmann transport, 4 runs (6 atoms): from 10 s (4 bands, 72 irreducible k-points) to 18 s (5 bands, 1,020 irreducible k-points) on 4 vCPUs (Intel Xeon), summing to 54 s.", "Together these used 27 vCPU-minutes."]}}